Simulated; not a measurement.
{"formula": "CsCdGaF6", "space_group": "Imma", "property": "Bader charges", "method": {"name": "r²SCAN, with Bader's analysis of the density", "program": "our DFT code", "known_error": "In our tests on over 100 crystals, our DFT code's and VASP's mean charges of an element differed by 0.01 e in the median, and by about 0.3 e at most, in perchlorates, where our DFT code's match a calculation with all the electrons."}, "notes": ["A Bader charge is not an oxidation state: in a salt it's usually smaller, and in an alloy it also counts how the atoms share the space.", "Our own script averages the atoms' charges, and gives any maximum of the density on a bond between two like atoms of a non-metal or metalloid to those atoms.", "The remaining notes are on the crystal's structure and ground state.", "The gap of a halide in r²SCAN is typically 25 to 35% too narrow, by our tests."], "structure": {"cell": {"a": 7.57, "b": 7.656, "c": 10.406}, "sites": [["Cs", "4e", 0, 0.25, 0.606], ["Cd", "4a", 0, 0, 0], ["Ga", "4c", 0.25, 0.25, 0.25], ["F", "4e", 0, 0.25, 0.2719], ["F", "4e", 0, 0.25, 0.9005], ["F", "16j", 0.2336, 0.0769, 0.1231]], "relaxed_in": "r²SCAN", "starting_structure": "a calculated one from the Alexandria database"}, "values": {"mean_charges_e": {"Cs": 0.95, "Cd": 1.52, "Ga": 2.21, "F": -0.78}, "mean_basin_volumes_Å3": {"Cs": 38.2, "Cd": 14.5, "Ga": 6.3, "F": 15.2}}, "ground_state": {"method": "r²SCAN", "program": "our DFT code", "energy_above_hull_meV_per_atom": 0, "magnetic_order": "none"}, "run_times": {"this_property": ["Our DFT code, r²SCAN single point with Bader charges (18 atoms, 5×5×5 k-mesh): 31 s on 4 vCPUs (Intel Xeon)."]}}